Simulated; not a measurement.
{"formula": "CaPdF6", "space_group": "R-3", "property": "dielectric response", "method": {"name": "r²SCAN perturbation theory, at 0 K", "program": "dft", "known_error": "In our tests against measurements, in r²SCAN, electronic permittivities under 5, in transition metals' compounds, were typically 10% off (4 crystals), and static ones under 20 were 4% off (85, mostly measured at room temperature)."}, "notes": ["The indices and the reflectance, at normal incidence, hold well below the gap and above the vibrations, and the polarisability is by Clausius and Mossotti's relation. A single permittivity is a mean over directions, and the single index and the reflectance follow from the mean electronic permittivity. The principal indices are listed lowest first, and the birefringence is their spread.", "Tensors have x along a and y in the plane of a and b, and a Born tensor is that of the atom at its site's listed position, with a row for each direction of the field.", "The listed frequencies are harmonic, at Γ and transverse, with each degenerate set given once. Stability away from Γ wasn't calculated.", "The remaining notes are on the crystal's structure and ground state.", "In our tests on compounds of Rh, Ir, Pd, Pt or Au with oxygen or a halogen, the gap in r²SCAN was typically 30 to 50% narrower than HSE06's, which may itself be too wide."], "values": {"static_permittivity": 5.17, "electronic_permittivity": 2.58, "ionic_permittivity": 2.59, "refractive_index": 1.61, "principal_refractive_indices": [1.597, 1.597, 1.625], "birefringence": 0.028, "reflectance_below_the_gap": 0.054, "electronic_polarisability_Å3_per_formula_unit": 9.37, "static_permittivity_tensor": [[4.94, 0, 0], [0, 4.94, 0], [0, 0, 5.62]], "electronic_permittivity_tensor": [[2.55, 0, 0], [0, 2.55, 0], [0, 0, 2.64]], "born_charges_e": [{"site": "Ca", "mean": 2.74, "tensor": [[2.6, -0.49, 0], [0.49, 2.6, 0], [0, 0, 3.03]]}, {"site": "Pd", "mean": 2.97, "tensor": [[2.95, 0.13, 0], [-0.13, 2.95, 0], [0, 0, 3.0]]}, {"site": "F", "mean": -0.95, "tensor": [[-0.92, -0.37, 0.52], [-0.49, -0.93, 0.58], [0.55, 0.47, -1.0]]}], "infrared_active_frequencies_cm-1": [183, 183, 230, 275, 309, 324, 578, 587], "permittivity_that_each_adds": [0.49, 0.76, 0.16, 0.04, 0.25, 0.27, 0.4, 0.21], "other_optical_frequencies_cm-1": [112, 176, 239, 251, 563, 593], "highest_polar_longitudinal_frequency_cm-1": 662}, "structure": {"cell": {"a": 5.184, "c": 14.659}, "sites": [["Ca", "3a", 0, 0, 0], ["Pd", "3b", 0, 0, 0.5], ["F", "18f", 0.0373, 0.3653, 0.2432]], "relaxed_in": "r²SCAN", "starting_structure": "a measured one from the Crystallography Open Database"}, "ground_state": {"method": "r²SCAN", "program": "dft", "energy_above_hull_meV_per_atom": 0, "magnetic_order": "none"}, "notes_on_the_results": {"notes": ["Of the 2.59 that the ions add to the mean permittivity, 0.76 comes from the vibration at 183 cm⁻¹ (kinetic energy 50% Ca and 45% F), 0.49 from that at 183 cm⁻¹ (50% Ca and 49% F) and 0.40 from that at 578 cm⁻¹ (70% F and 30% Pd). The polar vibrations' mean frequency, weighted by what each adds and taken over inverse squares, is 232 cm⁻¹.", "The lowest optical vibration's kinetic energy is 100% F, and the highest one's 100% F.", "The structure's symmetry forbids piezoelectricity."]}, "run_times": {"this_property": ["r²SCAN DFPT Γ-point phonons, permittivity and Born charges with their ground state (8 atoms, 162 k-points, further k-points of its own for the field's response): 17 s on 16 vCPUs (AMD EPYC)."]}}